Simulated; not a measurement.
{"formula": "MgRhIrSi", "space_group": "F-43m", "property": "optical response and colour of a metal", "method": {"name": "r²SCAN", "program": "dft", "known_error": "In our tests on 21 metals, its reflectance near 633 nm missed the measured one by 4 percentage points in the median, but by 19 to 28 in copper, TiN and AuAl₂, and in an earlier test by 38 in VN."}, "notes": ["The spectrum is that of independent particles, without local fields or spin–orbit coupling. The free electrons' damping isn't calculated, but taken as 0.1 eV. The transitions between bands are smeared by 0.1 eV, and their lifetimes, which would smooth peaks and dips, are left out.", "A reflectance is a flat surface's at normal incidence, and the colour is that of its mirror reflection in daylight. They and ε are means over polarisations. The film is free-standing and has that mean ε, and the sunlight is AM1.5G. The sphere is far smaller than the wavelength, and a value for a range is a mean over photon energy. The dip is the lowest clear local minimum from 390 to 750 nm, and its place is only rough.", "The lowest plasmon is taken as the first energy at which ε₁ rises through zero with an ε₂ under 2, or under 5 if that zero is sharp. The strongest peak of energy loss can lie far higher. Over 8 eV ε₁ often grazes zero, so the plasmon can be many eV wide, and another zero could have counted. Its energy hasn't been tested against measurement."], "values": {"unscreened_plasma_energy_of_free_electrons_eV": 4.41, "lowest_plasmon_eV": 19.76, "interband_onset_eV": null, "reflectance_percent": {"450 nm": 49, "550 nm": 46, "633 nm": 46, "650 nm": 47}, "permittivity_at_633_nm": {"ε1": 2.7, "ε2": 15}, "dip_in_reflectance": {"wavelength_nm": 500, "reflectance_percent": 45}, "interband_ε2": {"0.5 eV": 21, "0.75 eV": 28, "1 eV": 28, "1.25 eV": 24, "1.5 eV": 20, "2 eV": 15, "3 eV": 10, "5 eV": 6.4}, "colour_CIELAB": {"L*": 73, "a*": 1, "b*": -2, "C*": 2}, "sunlight_absorbed_by_an_opaque_piece_percent": 48, "daylight_through_a_10_nm_film_percent": 29, "absorption_of_a_small_sphere_in_water_um2_per_um3": {"400 to 700 nm": 16, "700 to 1350 nm": 6.3}, "mean_interband_ε2_from_800_to_2500_nm": 25}, "structure": {"cell": {"a": 5.966}, "sites": [["Mg", "4a", 0, 0, 0], ["Rh", "4c", 0.25, 0.25, 0.25], ["Ir", "4d", 0.75, 0.75, 0.75], ["Si", "4b", 0.5, 0.5, 0.5]], "relaxed_in": "r²SCAN", "starting_structure": "a calculated one from the Alexandria database"}, "ground_state": {"method": "r²SCAN", "program": "dft", "energy_above_hull_meV_per_atom": 38, "magnetic_order": "none"}, "notes_on_the_results": {"notes": ["The mean ε₁ first rises through zero at 1.40 eV, but with an ε₂ of 23 that is too damped to count as a plasmon. The lowest zero that is sharp, or has little loss, is the plasmon at 19.76 eV.", "Up to 8 eV, the mean ε₂ of the transitions between bands has local peaks of 29 at 0.9 eV and 11 at 5.9 eV. It is already over 1 at 0.3 eV, the lowest energy that is looked at, so no onset is given. A clear window, in which it stays under 1 just above the plasmon, is looked for only where the plasmon lies under 5 eV.", "Between 0.5 and 5 eV, a small sphere of it in water absorbs with its most prominent peak at 4.88 eV, where its cross-section for each volume is 54 μm² per μm³ and ε is 0.84 + 6.9i. The sphere's plasmon needs ε₁ near −3.5 and a small ε₂."]}, "run_times": {"this_property": ["r²SCAN single point with independent-particle optics (4 atoms, 10×10×10 k-mesh, 53 bands, k·p interpolation between the k-points): 24 s on 4 vCPUs (AMD EPYC)."]}}